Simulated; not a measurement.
{"formula": "C17H13F4NOS", "space_group": "P-1", "property": "spin–orbit splittings at the band edges", "method": {"name": "r²SCAN with spin–orbit coupling", "program": "dft", "known_error": "In our tests on 11 semiconductors with no atom heavier than tellurium, r²SCAN's split-off energies were typically 5% under the measured ones (in Carrier and Wei, arXiv:cond-mat/0403409), while its gaps are usually too narrow, and its spin splittings have had only one test against measurement (Sakano et al., arXiv:1205.3005)."}, "notes": ["The bands, and so the gap, were made self-consistent with spin–orbit coupling, with no atom moved.", "The crystal has an inversion, which with time reversal keeps every level twofold, so no band's spins are split.", "Coordinates of k are in the reciprocal axes of the conventional cell.", "The remaining notes are on the crystal's structure and ground state.", "In a crystal of molecules, the gap in r²SCAN+rVV10 was typically 35 to 45% narrower than by G₀W₀ in our tests."], "structure": {"cell": {"a": 6.134, "b": 9.685, "c": 12.724, "alpha": 82.56, "beta": 80.97, "gamma": 72.19}, "sites": [["C", "2i", 0.0278, 0.0827, 0.313], ["C", "2i", 0.0354, 0.8777, 0.2186], ["C", "2i", 0.0663, 0.0283, 0.7017], ["C", "2i", 0.0824, 0.8125, 0.6039], ["C", "2i", 0.2067, 0.7809, 0.9893], ["C", "2i", 0.196, 0.4271, 0.1003], ["C", "2i", 0.2102, 0.4804, 0.1943], ["C", "2i", 0.2267, 0.0937, 0.2473], ["C", "2i", 0.236, 0.889, 0.1537], ["C", "2i", 0.2504, 0.3295, 0.5707], ["C", "2i", 0.3287, 0.9978, 0.1701], ["C", "2i", 0.3747, 0.6311, 0.823], ["C", "2i", 0.3771, 0.1964, 0.6365], ["C", "2i", 0.3898, 0.6858, 0.9161], ["C", "2i", 0.3984, 0.3451, 0.0457], ["C", "2i", 0.4229, 0.4529, 0.2317], ["C", "2i", 0.432, 0.278, 0.9448], ["H", "2i", -0.0001, 0.2739, 0.3879], ["H", "2i", 0.0382, 0.2052, 0.796], ["H", "2i", 0.0669, 0.8671, 0.5232], ["H", "2i", 0.0308, 0.4488, 0.0716], ["H", "2i", 0.0681, 0.7331, 0.024], ["H", "2i", 0.0543, 0.5438, 0.2386], ["H", "2i", 0.1287, 0.8876, 0.9486], ["H", "2i", 0.2105, 0.6524, 0.7931], ["H", "2i", 0.2664, 0.7628, 0.6098], ["H", "2i", 0.3046, 0.1771, 0.2564], ["H", "2i", 0.3447, 0.2172, 0.7208], ["H", "2i", 0.4305, 0.4972, 0.3045], ["H", "2i", 0.4382, 0.8219, 0.3886], ["O", "2i", 0.2883, 0.2872, 0.8849], ["N", "2i", 0.3371, 0.7964, 0.0719], ["S", "2i", 0.3178, 0.0326, 0.6139], ["F", "2i", 0.0195, 0.3557, 0.5875], ["F", "2i", 0.2952, 0.4494, 0.5946], ["F", "2i", 0.3139, 0.3199, 0.4652], ["F", "2i", 0.478, 0.9887, 0.8909]], "relaxed_in": "r²SCAN+rVV10", "starting_structure": "a measured one from the Crystallography Open Database"}, "values": {"r²SCAN_gap_without_the_coupling_eV": 3.06, "r²SCAN_gap_with_the_coupling_eV": 3.06, "valence_top_at": "near k = (0, 0.29, 0.42)", "conduction_bottom_at": "zone-boundary point k = (0.5, 0, 0.5)", "valence_spin_splitting_meV": 0, "valence_spin_splitting_coefficient_α_eV_Å": 0, "conduction_spin_splitting_meV": 0, "conduction_spin_splitting_coefficient_α_eV_Å": 0}, "ground_state": {"method": "r²SCAN+rVV10", "program": "dft", "energy_above_hull_meV_per_atom": 238, "magnetic_order": "none"}, "notes_on_the_results": {"notes": ["Without the coupling, neither edge is a threefold level that lies clear of the other bands, so no split-off energy is given.", "The remaining notes are on the crystal's structure and ground state.", "Its volume ends 6% smaller than in the measured structure from which it began. The calculation leaves out thermal and zero-point expansion."]}, "run_times": {"this_property": ["r²SCAN single point, 2 runs (74 atoms): 7 s (16 k-points) and 21 s (72 k-points) on 16 vCPUs (AMD EPYC).", "r²SCAN single point with band energies, 2 runs (74 atoms, 16 k-points): 21 s (bands at 52 k-points) and 24 s (bands at 76 k-points) on 16 vCPUs (AMD EPYC).", "r²SCAN+SOC single point with band energies (74 atoms, 16 k-points, with a search for the band edges over many further k-points): 33 s on 16 vCPUs (AMD EPYC).", "Together these used 28 vCPU-minutes."]}}